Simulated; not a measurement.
{"formula": "Y2SiO5", "space_group": "C2/c", "property": "relaxed structure and ground state", "method": {"name": "r²SCANh", "program": "dft", "in_general": "The crystal is relaxed with density functional theory in a plane-wave PAW code, using r²SCANh, a hybrid of r²SCAN with a tenth of exact exchange, with spin. DFT starts from a learned potential's guess (PET-MAD or PET-OMat) where that lies near the starting structure, and from the starting structure too where the guess goes far. A few collinear magnetic orders are tried wherever a moment survives, and the relaxation keeps the starting symmetry unless such an order lowers it. All this is at 0 K, for perfectly ordered crystals, without zero-point energy, spin–orbit coupling, a Hubbard U or long-range dispersion forces. Here r²SCAN relaxes each crystal first and searches its magnetic orders. r²SCANh then relaxes it again on a coarser k-mesh, and its energy is corrected to the usual mesh by the change that r²SCAN shows between the two. That leaves an error of about 2 meV per atom in an insulator, and up to 20 in a metal. Where both functionals give a crystal no moments and a gap of over 0.15 eV, and r²SCAN shows that the coarser mesh displaces its structure, that is corrected in the same way."}, "structure": {"cell": {"a": 14.407, "b": 6.726, "c": 10.41, "beta": 122.22}, "sites": [["Y", "8f", 0.0367, 0.2446, 0.4653], ["Y", "8f", 0.1415, 0.1232, 0.8352], ["Si", "8f", 0.1814, 0.4096, 0.3074], ["O", "8f", 0.0178, 0.0952, 0.8974], ["O", "8f", 0.0898, 0.4982, 0.1418], ["O", "8f", 0.1191, 0.2136, 0.3204], ["O", "8f", 0.2037, 0.1464, 0.6752], ["O", "8f", 0.2006, 0.4319, 0.937]], "relaxed_in": "r²SCANh", "starting_structure": "a measured one from the Crystallography Open Database", "before_relaxation": {"space_group": "C2/c", "cell": {"a": 14.402, "b": 6.721, "c": 10.41, "beta": 122.2}, "sites": [["Y", "8f", 0.037, 0.243, 0.466], ["Y", "8f", 0.141, 0.122, 0.835], ["Si", "8f", 0.181, 0.407, 0.308], ["O", "8f", 0.015, 0.102, 0.897], ["O", "8f", 0.089, 0.498, 0.143], ["O", "8f", 0.118, 0.213, 0.318], ["O", "8f", 0.202, 0.157, 0.67], ["O", "8f", 0.203, 0.429, 0.94]]}}, "values": {"volume_Å3_per_atom": 13.34, "density_g_per_cm3": 4.45, "formation_energy_eV_per_atom": -3.685, "band_gap_eV": 6.31, "least_direct_gap_eV": 6.31, "magnetic_order": "none"}, "measured": ["Measured at an unlisted temperature: a = 14.402 Å, b = 6.721 Å, c = 10.410 Å and β = 122.20° (Kristallografiya 15, 926, 1970; COD 1542007). The relaxed volume is 0.1% larger. In the measured cell, the relaxed fractional coordinates put every atom within 0.09 Å of its measured place."], "notes_on_the_results": {"notes": ["Relaxed Y₂SiO₅: space group C2/c, 32 atoms in the primitive cell, 13.34 Å³ per atom, 4.45 g/cm³", "Neighbours: Y1 has 7 O at 2.21 to 2.61 Å [1 more O at 3.34 Å]. Y2 has 6 O (1 at 2.21, 4 at 2.28 and 1 at 2.29 Å) [1 more O at 3.08 Å]. Si has 4 O at 1.61 to 1.64 Å [SiO₄ tetrahedron, angles 102 to 114°]. O1 has 4 Y (2 at 2.21, 1 at 2.29 and 1 at 2.36 Å). O2, O4 and O5 have 1 Si at 1.61 to 1.63 Å and 2 Y at 2.28 to 2.34 Å. O3 has 1 Si at 1.64 Å and 3 Y (1 at 2.28, 1 at 2.37 and 1 at 2.61 Å). The shortest Y–Si distance is 3.11 Å and Y–Y 3.40 Å.", "Formation energy: −3.685 eV per atom, from hcp Y (space group P6_3/mmc, ferromagnetic in the lowest state that our search found in r²SCANh, unlike the real metal; the moments lower it by about 75 meV per atom), Si (space group Fd-3m) and O₂ molecules.", "Magnetism: no moments.", "r²SCAN had relaxed the crystal to 13.40 Å³ per atom.", "Band gap (r²SCANh): 6.31 eV, direct, at Γ. On this structure r²SCAN's gap is 5.48 eV, and direct."]}, "run_times": {"this_calculation": ["The learned potential PET-MAD, first guess at the structure, which DFT may not use (32 atoms): 14 s on 4 vCPUs (Intel Xeon).", "r²SCAN single point, 2 runs (32 atoms): 14 s (30 k-points, spin-polarised) and 15 s (108 k-points) on 16 vCPUs (AMD EPYC).", "r²SCAN single point, 2 runs (32 atoms): 13 s (12 k-points) and 31 s (108 k-points) on 4 vCPUs (Intel Xeon).", "r²SCAN relaxation (32 atoms, 30 k-points, 6 steps): 27 s on 16 vCPUs (AMD EPYC).", "r²SCANh relaxation (32 atoms, 12 k-points, 5 steps): 5.8 min on 16 vCPUs (Intel Xeon).", "r²SCAN single point with band energies, 2 runs (32 atoms, 30 k-points): 10 s (bands at 21 k-points) and 19 s (bands at 65 k-points) on 16 vCPUs.", "r²SCANh single point with band energies (32 atoms, 16 k-points, bands at 1 k-point): 66 s on 16 vCPUs (AMD EPYC).", "Together these used 2.3 vCPU-hours."]}}